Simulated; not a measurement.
{"formula": "C5H6N2OS", "space_group": "P2_1/c", "property": "Bader charges", "method": {"name": "r²SCAN+rVV10, with Bader's analysis of the density", "program": "our DFT code", "known_error": "In our tests on over 100 crystals, our DFT code's and VASP's mean charges of an element differed by 0.01 e in the median, and by about 0.3 e at most, in perchlorates, where our DFT code's match a calculation with all the electrons."}, "notes": ["Sites are numbered by element in the order of the structure's list, and are given only where an element's atoms differ by 0.05 e or more.", "A Bader charge is not an oxidation state: in a salt it's usually smaller, and in an alloy it also counts how the atoms share the space.", "Our own script averages the atoms' charges, and gives any maximum of the density on a bond between two like atoms of a non-metal or metalloid to those atoms.", "The remaining notes are on the crystal's structure and ground state.", "In a crystal of molecules, the gap in r²SCAN+rVV10 was typically 35 to 45% narrower than by G₀W₀ in our tests."], "caution": "The crystal's structure or ground state is in some doubt; see the notes after the results.", "structure": {"cell": {"a": 4.134, "b": 14.319, "c": 10.026, "beta": 89.93}, "sites": [["C", "4e", 0.0672, 0.2013, 0.1503], ["C", "4e", 0.1191, 0.1329, 0.6294], ["C", "4e", 0.1358, 0.6934, 0.4554], ["C", "4e", 0.2275, 0.7217, 0.0223], ["C", "4e", 0.267, 0.6029, 0.5045], ["H", "4e", 0.1458, 0.1419, 0.209], ["H", "4e", 0.1499, 0.5798, 0.0242], ["H", "4e", 0.1651, 0.5846, 0.602], ["H", "4e", 0.2151, 0.5469, 0.4343], ["H", "4e", 0.3475, 0.2156, 0.7696], ["H", "4e", 0.5284, 0.6071, 0.5189], ["O", "4e", 0.4193, 0.7164, 0.1166], ["N", "4e", 0.089, 0.6403, 0.9743], ["N", "4e", 0.1891, 0.2149, 0.6907], ["S", "4e", 0.2786, 0.0313, 0.6788]], "relaxed_in": "r²SCAN+rVV10", "starting_structure": "a measured one from the Crystallography Open Database"}, "values": {"mean_charges_e": {"C": 0.52, "H": 0.22, "O": -1.25, "N": -1.34, "S": 0.01}, "charges_of_unlike_sites_e": {"C1": 0.43, "C2": 0.75, "C3": 0.05, "C4": 1.41, "C5": -0.01, "H1": 0.13, "H2": 0.5, "H3": 0.05, "H4": 0.05, "H5": 0.54, "H6": 0.04}, "mean_basin_volumes_Å3": {"C": 8.3, "H": 5.1, "O": 17.4, "N": 13.0, "S": 32.2}}, "ground_state": {"method": "r²SCAN+rVV10", "program": "our DFT code", "energy_above_hull_meV_per_atom": 137, "magnetic_order": "none"}, "notes_on_the_results": {"notes": ["The remaining notes are on the crystal's structure and ground state.", "Its volume ends 6% smaller than in the measured structure from which it began. The calculation leaves out thermal and zero-point expansion.", "Another structure of this formula, a measured one (COD 1511815) in space group P2_1/c too, made of separate C₅H₆ON₂S molecules whose atoms are bonded differently, lies 11 meV per atom below the crystal."]}, "run_times": {"this_property": ["Our DFT code, r²SCAN+rVV10 single point with Bader charges (60 atoms, 72 k-points): 37 s on 16 vCPUs (Intel Xeon)."]}}